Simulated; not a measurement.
{"property": "core-level binding energies and their shifts (XPS)", "surface": "α-cristobalite SiO₂(101) with 2.4 OSiMe₃ and 2.4 OH per nm²", "species": "O (oxygen atom), adsorbed whole. It is bonded to 1 O and 1 Si of the surface. It accepts 1 hydrogen bond. Within the slab 1 Si–O bond opened.", "structure_from": "r²SCAN+rVV10 in our DFT code relaxed it, after a search with a learned potential. It's the lowest structure found in which the adsorbate stays whole, but the search also met a lower product of a reaction. In that functional it lies at -1.49 eV from the clean slab and the free adsorbate.", "series": ["Core levels after adsorption of single atoms on α-cristobalite SiO₂(101) with 2.4 OSiMe₃ and 2.4 OH per nm², changing the element", "Core levels after adsorption of OHx on α-cristobalite SiO₂(101) with 2.4 OSiMe₃ and 2.4 OH per nm², changing the number of H", "Core levels after adsorption of O on the metals, nitrides and oxides that meet in selective deposition, changing the surface", "Core levels after adsorption of O on α-cristobalite SiO₂(101), changing how the surface is ended"], "slab": "The slab was cut from the bulk crystal, with two sheets of tetrahedra. Its lowest layers are held at the bulk's places, and their cut bonds are capped with H. Its top was annealed with the learned potential PET-MAD-S 1.6, and r²SCAN+rVV10 then chose among several forms. SiMe₃ took the place of H in half of the silanols. Here its cell has 65 O, 36 Si, 48 H and 12 C in all, on 1.63 nm², which makes 0.61 of the added species per nm². The groups are crowded, and this is one of several ways to place them.", "definition": "A binding energy is the energy that takes one electron out of that atom's core shell, with the other electrons relaxed and the nuclei held, as in the main line of an X-ray photoelectron spectrum (XPS). It counts from the clean face's vacuum level, with the substrate's own lines held where they are on the clean face, as spectra are aligned in practice. A measured spectrum counts from the sample's Fermi level, and so lies several eV lower, so it's the distances between the lines here, the substrate's included, that compare with one. A shift is this line less the other, so that a positive one is a higher binding energy. Its initial-state part is the change in the depth of the shell's Kohn–Sham level without a hole, and its final-state part is the rest, which is negative where the hole is better screened. Satellites, multiplets and vibrations are left out.", "method": "Plane-wave PAW DFT in VASP 6.6.1, in r²SCAN, HSE06 and PBEsol, all on that one structure, with a cutoff of 450 eV, real-space projectors, Gaussian smearing of 0.05 eV, the Γ point, and the Coulomb kernel cut off across the vacuum. The PAW files are O, Si_GW, H and C. Each energy is the difference of two self-consistent total energies, with and without the hole (ΔSCF). The hole is spherical and has no spin, and the rest of the core is frozen. The runs have no spin. The electron leaves the slab. Our own classical correction turns the thin slab, with a hole in every cell, into a thick solid with one hole. It treats the hole as a charge in a layered dielectric (after Komsa and Pasquarello, Phys. Rev. Lett. 110, 095505, 2013), whose permittivity is the slab's own answer to a field in r²SCAN. With a hole the bands' fillings are held, with few or no empty bands, so VASP's warnings of too few bands and of their order are expected. The energy is minimised until a step gains under 3 meV, or for at most 16 steps (twice, if those still gain over 30), in PBEsol from the ground state's orbitals, and then in each other functional from the last one's. That aims at the state which grows out of the ground state, though where the hole pulls an empty level down, electrons can drift into it. Charges are Bader's, from critic2, and count the hole's own. They're only a rough guide to a shift, since a hole makes its atom's basin swell, and the border between two atoms of one element moves easily. So a species' gain of Bader electrons overstates what the hole draws from the slab, most of all where its atom is bonded to the surface. A bond here is a distance within about 0.4 Å of the sum of two covalent radii.", "scale": "The calculation gives only differences, so each functional is made to match one measured line of each element, which no shift depends on: O 1s at 539.9 eV in H2O gas (as given by Ozaki et al., 2016); Si 2p3/2 at 107.1 eV in SiH4 gas (our estimate from the 107.3 eV that Ozaki et al., 2016 give for Si 2p, which we take for the doublet's centre).", "known_errors": "Our lab check was on OH, water and small molecules on oxides, half of them on TiO₂. r²SCAN missed 14 measured shifts between two lines of one element in one sample by 0.30 eV on average, or 11% of their mean size (HSE06 by 0.31 eV and PBEsol by 0.29 eV), and by 1.1 at most, and had the right sign in 14 of the 14 of 0.2 eV or more. It missed 4 distances between lines of unlike elements by 0.34 eV on average, or 0.16% (HSE06 by 0.26 eV and PBEsol by 0.53 eV), and by 0.5 at most. That met our own marks. It had no case like this one, with such a species on this sort of substrate, so these values' errors may be larger. On the molecules by which we chose the PAW files, r²SCAN's shifts differed on average from those of all-electron PySCF, whose whole core relaxes, by 0.03 eV for O (2%; 8 molecules; 0.05 eV in the final-state part alone) and 0.18 eV for Si (7%; 6 molecules; 0.11 eV in the final-state part alone). In tests on a few insulators and semiconductors, a line moved by 0.03 eV on average and 0.16 at most with the holes twice as far apart, at the same coverage (21 holes, in PBEsol); by 0.03 eV on average and 0.10 at most with a thicker slab (9 holes, in PBEsol); by 0.01 eV on average and 0.08 at most with a finer k-mesh (15 holes, in PBEsol); by 0.03 eV on average and 0.13 at most with a cutoff of 600 eV and exact projectors (9 holes, in r²SCAN). Between our thin slabs of one compound, the distance of the substrate's own lines from each other varies by up to about 0.4 eV (0.7 in SrTiO₃). No shift of a surface species from a free molecule was checked against measurements, and such a one also has the error of the face's vacuum level. The lines are for this coverage, and include the field of the species in the other cells. In three PBEsol tests outside metals, a quarter of the coverage moved a line by 0.14 to 0.37 eV, or 14 to 27% of the species' change to the vacuum level. A line also depends on its structure: bonds 0.02 Å shorter moved one molecule's Hf 4f by 0.22 eV.", "substrate": {"about": "Its own lines are of a hole on one atom near the clean slab's middle, which is only 7 Å under its outermost atoms, moved by their initial-state shifts to the mean of that element's atoms there.", "binding_energy_eV": {"Si 2p3/2": {"r²SCAN": 107.84, "HSE06": 107.87, "PBEsol": 107.58}, "O 1s": {"r²SCAN": 537.27, "HSE06": 537.23, "PBEsol": 537.22}}, "electronic_permittivity_in_the_slab's_middle_in_r²SCAN": 2.2, "change_of_the_vacuum_level_from_the_clean_face's_in_r²SCAN_eV": -0.02}, "lines": [{"line": "O 1s", "atom": "O1", "which_is": "O, bonded to O and Si of the surface", "atoms_like_it_with_itself": 1, "bond_lengths_ang": {"surface O": [1.49], "surface Si": [1.68]}, "hydrogen_bonds": ["accepted from O, 2.24 Å from the H"], "height_over_the_clean_face's_outermost_heavy_atom_ang": -4.0, "doubt": "Its energy was slow to settle, probably as electrons drifted into a level that the hole pulls down. So every functional's value may include some or all of that transfer, and a measured line may be split, or lie higher. ", "binding_energy_eV": {"r²SCAN": 538.3, "HSE06": 538.5, "PBEsol": 538.3}, "shifts": [{"from": "the substrate's own line", "eV": {"r²SCAN": 1.04, "HSE06": 1.27, "PBEsol": 1.08}, "initial-state_part_in_r²SCAN_eV": 1.68, "final-state_part_in_r²SCAN_eV": -0.64}, {"from": "free H2O's O bonded to 2 H", "eV": {"r²SCAN": -1.59, "HSE06": -1.4, "PBEsol": -1.6}, "initial-state_part_in_r²SCAN_eV": 1.63, "final-state_part_in_r²SCAN_eV": -3.22}], "in_r²SCAN": {"bader_charge_without_and_with_the_hole_e": [-0.82, -0.47], "species'_gain_of_bader_electrons_with_the_hole": 0.65, "correction_for_the_hole's_images_already_included_eV": 2.05}}, {"line": "O 1s", "atom": "O2", "which_is": "surface O bonded to Si, and to O of the species", "atoms_like_it_with_itself": 1, "bond_lengths_ang": {"Si": [1.66], "species O": [1.49]}, "height_over_the_clean_face's_outermost_heavy_atom_ang": -5.5, "doubt": "Its energy was slow to settle, probably as electrons drifted into a level that the hole pulls down. So every functional's value may include some or all of that transfer, and a measured line may be split, or lie higher. ", "binding_energy_eV": {"r²SCAN": 538.18, "HSE06": 538.39, "PBEsol": 538.19}, "shifts": [{"from": "the substrate's own line", "eV": {"r²SCAN": 0.92, "HSE06": 1.16, "PBEsol": 0.97}, "initial-state_part_in_r²SCAN_eV": 1.6, "final-state_part_in_r²SCAN_eV": -0.68}], "in_r²SCAN": {"bader_charge_without_and_with_the_hole_e": [-0.83, -0.49], "correction_for_the_hole's_images_already_included_eV": 2.05}}, {"line": "Si 2p3/2", "atom": "Si3", "which_is": "surface Si bonded to 3 O, and to O of the species", "atoms_like_it_with_itself": 1, "bond_lengths_ang": {"O": [1.6, 1.61, 1.61], "species O": [1.68]}, "height_over_the_clean_face's_outermost_heavy_atom_ang": -3.8, "binding_energy_eV": {"r²SCAN": 107.83, "HSE06": 107.87, "PBEsol": 107.56}, "shifts": [{"from": "the substrate's own line", "eV": {"r²SCAN": -0.01, "HSE06": 0.0, "PBEsol": -0.02}, "initial-state_part_in_r²SCAN_eV": 0.02, "final-state_part_in_r²SCAN_eV": -0.03}], "in_r²SCAN": {"bader_charge_without_and_with_the_hole_e": [3.23, 3.48], "correction_for_the_hole's_images_already_included_eV": 2.07}}], "agreement_of_the_functionals": {"shifts_whose_sign_they_agree_on": 3, "shifts_whose_sign_they_disagree_on": 0, "other_shifts_within_0.1_eV_of_zero_in_one_or_more": 1, "their_mean_span": "0.17 eV, or 19% of the shifts' mean size"}, "clean_face's_top_atoms'_binding_energies_in_r²SCAN_eV": ["Si bonded to O and 3 C, 1.4 Å deep: 105.70", "O bonded to H and Si, 3.3 Å deep: 537.76", "Si bonded to 4 O, 4.9 Å deep: 107.86", "O bonded to 2 Si, 2.7 Å deep: 536.72", "Si bonded to 4 O, 4.3 Å deep: 107.73"], "structure": {"about": "In Å, with z along the outward normal. The atoms with lines are numbered, and the rest of the species and the slab's nearest atoms follow.", "cell_ang": [[12.857, 0.0, 0.0], [-2.052, 12.692, 0.0], [0.0, 0.0, 23.0]], "atoms": ["O1 0.00 0.00 0.00", "O2 0.23 -0.03 -1.47", "Si3 0.01 1.66 0.20", "O -0.15 1.92 1.77", "O -1.20 2.28 -0.66", "O 1.43 2.26 -0.28", "Si 1.41 -1.16 -1.77", "H -0.33 -2.07 0.80", "H 1.32 -0.89 1.89", "O 1.90 -0.76 -3.25", "O 0.76 -2.63 -1.78", "O 2.60 -1.04 -0.69", "Si 0.87 2.38 3.02", "O -0.06 -3.00 0.73", "Si -2.35 2.09 -1.79", "Si 2.39 3.04 -1.29", "O -2.99 0.61 -1.79", "H 2.75 1.04 2.04", "O -2.90 -1.81 -0.72", "C 1.53 -1.38 2.84", "C 2.64 1.97 2.60", "O 1.77 2.92 -2.77", "O -0.98 0.46 -4.81"]}, "run_times": ["the ground state of a slab in VASP, in PBEsol and then r²SCAN and then HSE06, with its answer to a field (161 atoms): 1,537 s on 16 vCPUs (AMD EPYC).", "a core hole of a slab in VASP, in PBEsol and then r²SCAN and then HSE06, 3 runs (161 atoms): 932 to 1,481 s each on 16 vCPUs (AMD EPYC)."]}